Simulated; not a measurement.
{"formula": "Ca2PdO4", "space_group": "Pbam", "property": "electric field gradients and quadrupole couplings", "method": {"name": "r²SCAN", "program": "dft", "known_error": "In our tests on 74 crystals, 83 quadrupole couplings of various elements lay typically 10% from the measured ones, and within 25% four times in five, though small ones can be far off."}, "notes": ["The gradients are for atoms at rest. Vzz is the tensor's principal value of largest size. A coupling is the size of eQVzz/h, for the isotope's tabulated quadrupole moment Q (Stone, IAEA, INDC(NDS)-0833, 2021). A site's number counts its element's sites in the structure's order."], "caution": "The crystal's structure or ground state is in some doubt; see the notes after the results.", "values": {"sites": {"Ca": {"Vzz_1e21_V_per_m2": 4.27, "asymmetry": 0.78, "isotope": "43Ca", "quadrupole_coupling_size_MHz": 4.21, "highest_NQR_line_MHz": 0.843}, "Pd": {"Vzz_1e21_V_per_m2": null}, "O1": {"Vzz_1e21_V_per_m2": -13.2, "asymmetry": 0.49, "Vzz_axis": "at 89° to its shortest bond (to Pd)", "isotope": "17O", "quadrupole_coupling_size_MHz": 8.15, "highest_NQR_line_MHz": 2.34}, "O2": {"Vzz_1e21_V_per_m2": 12.2, "asymmetry": 0.09, "Vzz_axis": "towards a neighbouring Pd", "isotope": "17O", "quadrupole_coupling_size_MHz": 7.54, "highest_NQR_line_MHz": 2.26}}}, "structure": {"cell": {"a": 5.756, "b": 9.422, "c": 3.204}, "sites": [["Ca", "4g", 0.0825, 0.3151, 0], ["Pd", "2b", 0, 0, 0.5], ["O", "4g", 0.213, 0.0488, 0], ["O", "4h", 0.1334, 0.8029, 0.5]], "relaxed_in": "r²SCAN", "starting_structure": "a calculated one from the Open Quantum Materials Database"}, "ground_state": {"method": "r²SCAN", "program": "dft", "energy_above_hull_meV_per_atom": 0, "magnetic_order": "none"}, "notes_on_the_results": {"notes": ["In 10²¹ V/m², Vzz comes out as −12.9 (asymmetry 0.00) at Pd. That isn't given as a value, since it's what is left of large parts that cancel, on which our codes have disagreed.", "By Löwdin's projections, O1's p orbital along the axis of Vzz holds 1.84 electrons, and the two across it 1.53 each on average; O2's p orbital along the axis of Vzz holds 1.47 electrons, and the two across it 1.76 each on average. These counts move charge from anions to cations, so they compare only between sites with like neighbours, and to about 0.03 electron. In our tests such counts followed large changes of a gradient, but not always those of about 10%.", "The remaining notes are on the crystal's structure and ground state.", "In our tests on compounds of Rh, Ir, Pd, Pt or Au with oxygen or a halogen, so narrow a gap in r²SCAN was typically 45 to 65% narrower than HSE06's, which may itself be too wide."]}, "run_times": {"this_property": ["r²SCAN single point with electric field gradients (14 atoms, 210 k-points): 8 s on 4 vCPUs (AMD EPYC).", "r²SCAN single point (14 atoms, 210 k-points): 16 s on 4 vCPUs (AMD EPYC).", "Together these used 96 vCPU-seconds."]}}